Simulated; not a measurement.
{"formula": "ZrCo4Pt", "space_group": "F-43m", "property": "plasma frequency and Fermi velocity", "method": {"name": "r²SCAN", "program": "The DFT code and BoltzTraP2 26.3.1", "known_error": "In our tests on 28 metals, its plasma frequencies missed the measured ones by 13% in the median and were mostly too high, most of all in the magnets Fe and FeSn, at 1.7 and 2.6 times the measured."}, "notes": ["BoltzTraP2 interpolated the bands from 104 irreducible k-points. The sums over the Fermi surface are at 300 K, without spin–orbit coupling. The plasma frequency is Drude's, unscreened. All electrons are taken to have one mean free path λ, which isn't calculated. Correlations that make electrons heavier are left out.", "These are the figures of the magnetic order that is given, and can change much with that order.", "The remaining notes are on the crystal's structure and ground state.", "r²SCAN puts the magnetic metals Cr, Fe and Co too low in energy beside many of their compounds, so one that has been made can seem unstable, most of all where that element is among its competing phases.", "r²SCAN can give a metal moments that are too large, or that the real one lacks, and can choose the wrong order."], "structure": {"cell": {"a": 6.797}, "sites": [["Zr", "4a", 0, 0, 0], ["Co", "16e", 0.6246, 0.6246, 0.6246], ["Pt", "4c", 0.25, 0.25, 0.25]], "relaxed_in": "r²SCAN", "starting_structure": "a calculated one from the Alexandria database"}, "values": {"plasma_frequency_eV": 3.43, "rms_fermi_velocity_1e5_m_per_s": 2.28, "resistivity_times_mean_free_path_1e-16_ohm_m2": 13.1, "spin_polarisation_of_current_percent": 62}, "ground_state": {"method": "r²SCAN", "program": "dft", "energy_above_hull_meV_per_atom": 80, "magnetic_order": "ferromagnetic"}, "notes_on_the_results": {"notes": ["The mean plasma frequency is 3.09 eV for the majority spin and 1.50 eV for the minority spin, which add in squares. In these sums the two spins have 0.25 and 0.89 states per eV and atom, with root-mean-square velocities of 4.40 and 1.12 × 10⁵ m/s. With one relaxation time, the current's spin polarisation is 62%, in favour of the majority spin."]}, "run_times": {"this_property": ["r²SCAN single point with band energies, 2 runs (6 atoms, 10×10×10 k-mesh, spin-polarised): 22 s (bands at 45 k-points) and 30 s (bands at 104 k-points) on 4 vCPUs (AMD EPYC).", "r²SCAN single point with band energies (6 atoms, 10×10×10 k-mesh, bands at 320 k-points, spin-polarised): 20 s on 16 vCPUs (AMD EPYC).", "BoltzTraP2, band interpolation and Boltzmann transport, 2 runs (6 atoms, 13 bands): 11 s (104 irreducible k-points) and 12 s (45 irreducible k-points) on 4 vCPUs (AMD EPYC).", "Together these used 10 vCPU-minutes."]}}